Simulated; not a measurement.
{"formula": "Na2MgScF7", "space_group": "Imma", "property": "electric field gradients and quadrupole couplings", "method": {"name": "r²SCAN", "program": "dft", "known_error": "In our tests on 74 crystals, 83 quadrupole couplings of various elements lay typically 10% from the measured ones, and within 25% four times in five, though small ones can be far off."}, "notes": ["The gradients are for atoms at rest. Vzz is the tensor's principal value of largest size. A coupling is the size of eQVzz/h, for the isotope's tabulated quadrupole moment Q (Stone, IAEA, INDC(NDS)-0833, 2021). A site's number counts its element's sites in the structure's order.", "The remaining notes are on the crystal's structure and ground state.", "The gap of a halide in r²SCAN is typically 25 to 35% too narrow, by our tests."], "values": {"sites": {"Na1": {"Vzz_1e21_V_per_m2": -1.49, "asymmetry": 0.53, "Vzz_axis": "towards a neighbouring F", "isotope": "23Na", "quadrupole_coupling_size_MHz": 3.74, "highest_NQR_line_MHz": 1.95}, "Na2": {"Vzz_1e21_V_per_m2": 0.91, "asymmetry": 0.29, "Vzz_axis": "at 86° to its shortest bond (to F)", "isotope": "23Na", "quadrupole_coupling_size_MHz": 2.28, "highest_NQR_line_MHz": 1.15}, "Mg": {"Vzz_1e21_V_per_m2": -1.54, "asymmetry": 0.18, "isotope": "25Mg", "quadrupole_coupling_size_MHz": 7.42, "highest_NQR_line_MHz": 2.21}, "Sc": {"Vzz_1e21_V_per_m2": 3.44, "asymmetry": 0.41, "isotope": "45Sc", "quadrupole_coupling_size_MHz": 18.3, "highest_NQR_line_MHz": 3.86}, "F1": {"Vzz_1e21_V_per_m2": 2.7, "asymmetry": 0.09}, "F2": {"Vzz_1e21_V_per_m2": 2.39, "asymmetry": 0.14}, "F3": {"Vzz_1e21_V_per_m2": 2.52, "asymmetry": 0.71}}}, "structure": {"cell": {"a": 7.294, "b": 10.395, "c": 7.505}, "sites": [["Na", "4a", 0, 0, 0], ["Na", "4c", 0.25, 0.25, 0.25], ["Mg", "4d", 0.25, 0.25, 0.75], ["Sc", "4b", 0, 0, 0.5], ["F", "4e", 0, 0.25, 0.8245], ["F", "8h", 0, 0.0963, 0.2638], ["F", "16j", 0.2079, 0.1182, 0.5645]], "relaxed_in": "r²SCAN", "starting_structure": "a calculated one from the Materials Project"}, "ground_state": {"method": "r²SCAN", "program": "dft", "energy_above_hull_meV_per_atom": 10, "magnetic_order": "none"}, "run_times": {"this_property": ["r²SCAN single point with electric field gradients (22 atoms, 5×5×5 k-mesh): 22 s on 4 vCPUs (Intel Xeon)."]}}